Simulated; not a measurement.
{"formula": "Ba2Rh4SnSb3", "space_group": "P-4m2", "property": "relaxed structure and formation energy", "method": {"name": "r²SCAN", "program": "dft", "known_error": "On compounds other than oxides and halides in our tests, it missed measured formation enthalpies by 0.06 eV per atom and volumes by 1.6% on average. Its competing phases and elements may have used any of our builds. Put on one zero, their energies agreed within 0.13 meV per atom in nine of ten, but about one magnetic run in fifty ended in another state."}, "notes": ["A learned potential took the relaxation's first steps, and DFT finished it. No distortion of lower symmetry was looked for, except any that an order of spins or orbitals brings, so the crystal may be unstable against one.", "The values with spin–orbit coupling rest on a further run, with no atom moved and the spins started along c. All the others leave it out.", "The hull is built from a list of measured and predicted phases of these elements, in the same method. Most of those were relaxed by a learned potential and then loosely by DFT, which in a few left the potential's cell as it was.", "In our tests the cohesive energies of 22 transition metals missed by 0.4 eV per atom on average, and a compound carries its elements' errors in proportion.", "The states at the Fermi level are averaged over about 0.1 eV.", "A label such as Rh1 counts that element's sites, in the structure's order.", "The formation energy is relative to bcc Ba, fcc Rh, grey Sn and rhombohedral Sb.", "Our list of phases has no other structure of this formula, so none was compared.", "r²SCAN puts grey tin, the reference for Sn, about 0.1 eV per atom too far below white tin, the metal (against the real difference in Mehl et al., arXiv:2010.07168). So a metal's formation energy can be about 0.1 eV too high for each Sn atom, as our fit to measured intermetallics also finds, with a wide scatter. That changes its energy above the hull only where elemental Sn is a competing phase.", "The magnetic orders were compared without spin–orbit coupling, which is strong on Rh, and can change which is lowest."], "caution": "Some of these results are doubtful; see the notes after them.", "structure": {"cell": {"a": 4.638, "c": 10.768}, "sites": [["Ba", "2g", 0, 0.5, 0.249], ["Rh", "1a", 0, 0, 0], ["Rh", "1b", 0.5, 0.5, 0], ["Rh", "2g", 0, 0.5, 0.6251], ["Sn", "1c", 0.5, 0.5, 0.5], ["Sb", "1d", 0, 0, 0.5], ["Sb", "2g", 0, 0.5, 0.8759]], "relaxed_in": "r²SCAN", "before_relaxation": {"source": "a calculated one from the Alexandria database", "space_group": "P-4m2", "cell": {"a": 4.661, "c": 10.868}, "sites": [["Ba", "2g", 0, 0.5, 0.2493], ["Rh", "1a", 0, 0, 0], ["Rh", "1b", 0.5, 0.5, 0], ["Rh", "2g", 0, 0.5, 0.6259], ["Sn", "1c", 0.5, 0.5, 0.5], ["Sb", "1d", 0, 0, 0.5], ["Sb", "2g", 0, 0.5, 0.8758]]}}, "values": {"formation_energy_eV_per_atom": -0.753, "energy_above_hull_meV_per_atom": 31, "cohesive_energy_eV_per_atom": 4.43, "band_gap_eV": 0.0, "states_at_fermi_level_per_eV_per_atom": 0.6, "unenhanced_sommerfeld_coefficient_mJ_per_K2_per_mol_of_atoms": 1.42, "density_g_per_cm3": 8.39, "volume_Å3_per_atom": 23.17, "magnetic_order": "antiferromagnetic", "kind_of_order_is_decided_in_this_method": false, "net_moment_μB_per_formula_unit": 0.0, "formation_energy_with_spin_orbit_eV_per_atom": -0.749, "band_gap_with_spin_orbit_eV": 0.0, "states_at_fermi_level_with_spin_orbit_per_eV_per_atom": 0.62, "dimensions_of_bonding": 3, "is_polar": false, "nearest_neighbours_Å": {"Rh–Sb": 2.68, "Rh–Sn": 2.68, "Ba–Sb": 3.54}, "neighbours": {"Ba": "6 Sb (4 at 3.54 and 2 at 3.56 Å), 8 Rh at 3.55 Å and 2 Sn at 3.56 Å [1 more Sb at 4.02 Å]", "Rh1 and Rh2": "4 Sb at 2.68 Å, 4 Rh at 3.28 Å and 4 Ba at 3.55 Å", "Rh3": "2 Sn at 2.68 Å, 3 Sb (2 at 2.68 and 1 at 2.70 Å) and 4 Ba at 3.55 Å", "Sn": "4 Rh at 2.68 Å, 4 Sb at 3.28 Å and 4 Ba at 3.56 Å", "Sb1": "4 Rh at 2.68 Å, 4 Sn at 3.28 Å and 4 Ba at 3.56 Å", "Sb2": "5 Rh (4 at 2.68 and 1 at 2.70 Å) and 4 Ba at 3.54 Å [1 more Ba at 4.02 Å]"}, "lowest_mixture_of_other_formulas": [{"formula": "BaRh2Sb2", "space_group": "C2/c", "share_of_atoms": 0.679, "formation_energy_eV_per_atom": -0.821, "structure_is_from": "our own calculations"}, {"formula": "BaRh3Sn2", "space_group": "P6/mmm", "share_of_atoms": 0.171, "formation_energy_eV_per_atom": -0.59, "structure_is_from": "Alexandria"}, {"formula": "RhSn", "space_group": "Pnma", "share_of_atoms": 0.086, "formation_energy_eV_per_atom": -0.488, "structure_is_by_analogy": true}, {"formula": "Ba5Sb4", "space_group": "Cmce", "share_of_atoms": 0.064, "formation_energy_eV_per_atom": -1.313, "structure_is_from": "the Materials Project"}], "energy_above_that_mixture_meV_per_atom": 31}, "notes_on_the_results": {"notes": ["The RhSn in the mixture lies 27 meV per atom below a measured form, which is in space group P2_13 (COD 1538742).", "The magnetic order is undecided, since the lowest states are too close to rank with confidence. DFT often gives a metal weak moments that the real one lacks, so this one's may not be real."]}, "run_times": {"relaxation_and_ground_state": ["The learned potential PET-MAD, first guess at the structure, which DFT may not use (10 atoms): 21 s on 4 vCPUs (AMD EPYC).", "r²SCAN single point, 4 runs (10 atoms): from 13 s (144 k-points, light settings) to 27 s (144 k-points, spin-polarised, light settings) on 4 vCPUs (AMD EPYC), summing to 84 s.", "r²SCAN single point, 12 runs (spin-polarised): from 20 s (20 atoms, 72 k-points, light settings) to 71 s (40 atoms, 36 k-points, light settings) on 16 vCPUs (AMD EPYC), summing to 7.5 min.", "r²SCAN relaxation (10 atoms, 192 k-points, spin-polarised, 5 steps): 21 s on 16 vCPUs (AMD EPYC).", "r²SCAN single point with band energies (20 atoms, 256 k-points, bands at 75 k-points, spin-polarised): 75 s on 16 vCPUs (AMD EPYC).", "r²SCAN single point with density of states (20 atoms, 50 k-points, 400-point k-mesh for the density of states, spin-polarised): 37 s on 16 vCPUs (AMD EPYC).", "r²SCAN+SOC single point with density of states (20 atoms, 50 k-points, 400-point k-mesh for the density of states): 1.8 min on 16 vCPUs (AMD EPYC).", "Together these used 3.2 vCPU-hours."]}}